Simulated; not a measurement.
{"material": "P6₃/mmc Nd(0001) on Fm-3m YB₁₂(100)", "family": "joints between two conductors", "design": {"substrate": "YB12", "film": "Nd", "fit": 1}, "method": "One abrupt interface between two stoichiometric slabs in vacuum, at 0 K, with the film strained to the substrate. Indices are on the axes of each space group's standard setting. Each crystal was relaxed beforehand in r²SCAN+rVV10 in VASP. The learned potential PET-MAD ranked its faces and endings, and with D3 chose the arrangement, and but for magnetic metals and some other magnets set the film's thinning and inner displacements and each slab's far face, which DFT holds as they are. r²SCAN+rVV10 in our DFT code (PAW, 480 eV, dipole correction) relaxed up to 6 Å on each side of the interface, and the same atoms of each slab alone, for up to three pairs of endings. The values are those of the pair with the highest work of separation less the cost of its two cuts, which is the potential's less what the bare slabs gain in DFT.", "check_against_measurements": {"summary": "The works were compared with published values for 30 pairs. The 6 pairs of solid elements, whose values rest on estimated surface energies, were 0.27 J/m² off (root mean square), but the 24 of a metal on a carbide, nitride or boride, mostly measured as liquid drops and then raised by 28% (the median by which the solid metals' calculated surface energies exceed their liquids' measured surface tensions), were 1.3 J/m² too high on average, and their differences hardly beat predicting none (1.15 against 1.26 J/m²). The work functions of 41 faces, nearly all of elements, were 0.31 eV off, and 0.11 eV too low on average. Works between other compounds, and the distance, are unchecked. About a fifth of the library was added after this comparison: most of its magnets, ordered alloys and semimetals, every crystal of over 24 atoms, and those with Pr, Nd or a noble gas.", "properties": {"work of separation": {"bar": "missed, with an error in a change of 1.18 J/m², against a bar of 0.45 and 1.44 for predicting no change", "least_change_taken_as_resolved": "1.45 J/m²"}, "contact potential": {"bar": "missed, with an error in a change of 0.41 eV, against a bar of 0.30 and 0.82 for predicting no change", "least_change_taken_as_resolved": "0.45 eV"}}}, "warnings": ["The 4f electrons of Nd are held in the core, as for a trivalent atom, by pslibrary's PAW files with an added f projector that was set by agreement with VASP.", "Nothing tests how far the two crystals would react in time, or whether this interface could be grown. Other faces, endings or oxygen contents can give very different values."], "caution": "Some of these results are doubtful; see the notes after them.", "substrate": {"formula": "YB12", "space_group": "Fm-3m", "lattice_lengths_A": [7.488, 7.488, 7.488], "face": "(100)", "cells_in_the_ending": 1, "outer_planes_before_relaxing": "B₄, B₄ at 1.2 Å, YB₄ at 2.5 Å", "on_the_relaxed_bare_face": "each element's outermost atom lies at a depth of 0.0 Å for B and 2.5 Å for Y", "bare_work_function_eV": 5.1}, "film": {"formula": "Nd", "space_group": "P6_3/mmc", "lattice_lengths_A": [3.691, 3.691, 11.843], "face": "(0001)", "cells_in_the_ending": 1, "outer_planes_before_relaxing": "Nd, Nd at 3.0 Å", "note": "The lattice lengths are the unstrained crystal's, and the bare levels the strained film's.", "bare_work_function_eV": 3.38}, "fit": "12 cells of Nd(0001) on 5 of YB₁₂(100), with [11-20] along [001], in 140.2 Å² and 243 atoms; the film is strained by +1.4% and −2.4% in the plane and +0.3% along its normal", "values": {"work_of_separation_J_per_m2": 3.57, "shortest_distance_across_A": 2.52, "contact_potential_eV": -1.72}, "standard_errors": {}, "definitions": {"work_of_separation_J_per_m2": "The energy to part the interface into two relaxed slabs, with the film still strained.", "shortest_distance_across_A": "The shortest distance between an atom of the substrate and one of the film.", "contact_potential_eV": "The film's work function less the substrate's, on the bare faces that join."}, "search": ["the learned potential PET-MAD, with D3's dispersion, relaxed 32 placings of 2 pairs of endings, and has a work of separation of 3.57 J/m² for this one", "YB₁₂ ends, before relaxing and in one cell of its face, in B₄, B₄ at 1.2 Å, YB₄ at 2.5 Å", "Nd ends, before relaxing and in one cell of its face, in Nd, Nd at 3.0 Å", "the potential has no spin, and was given La in place of Nd"], "other_endings": [], "bonding": "shortest distance across 2.52 Å (Nd–B, the film's atom first); contacts within 1.17 times their covalent radii and 0.7 Å of both atoms' shortest: Nd–B 45.7 per nm² at 2.52–3.27 Å", "structure": {"cell_A": [[5.295, 5.295, 0.0], [-15.884, 10.589, 0.0], [0.0, 0.0, 34.56]], "symbols": "Y B B B B B B B B B B B B Y B B B B B B B B B B B B Y B B B B B B B B B B B B Y B B B B B B B B B B B B Y B B B B B B B B B B B B Y B B B B B B B B B B B B Y B B B B B B B B B B B B Y B B B B B B B B B B B B Y B B B B B B B B B B B B Y B B B B B B B B B B B B Y B B B B B B B B B B B B Y B B B B B B B B B B B B Y B B B B B B B B B B B B Y B B B B B B B B B B B B Y B B B B B B B B B B B B Nd Nd Nd Nd Nd Nd Nd Nd Nd Nd Nd Nd Nd Nd Nd Nd Nd Nd Nd Nd Nd Nd Nd Nd Nd Nd Nd Nd Nd Nd Nd Nd Nd Nd Nd Nd Nd Nd Nd Nd Nd Nd Nd Nd Nd Nd Nd Nd", "substrate_atoms": 195, "positions_from_the_learned_potential_A": [[-7.96, 13.25, 7.09], [-6.88, 10.87, 6.97], [-8.54, 10.69, 7.21], [-10.69, 13.82, 7.23], [-10.87, 12.16, 6.96], [-9.67, 11.53, 8.17], [-11.52, 9.67, 8.17], [-9.61, 14.9, 8.09], [-6.13, 11.43, 8.42], [-8.8, 12.34, 9.45], [-12.34, 8.8, 9.45], [-8.83, 14.12, 9.42], [-7.02, 12.31, 9.58], [-10.58, 10.58, 10.72], [-9.71, 13.26, 10.72], [-11.42, 7.99, 10.74], [-7.99, 11.42, 10.74], [-13.26, 9.71, 10.72], [-12.34, 8.84, 11.98], [-8.84, 12.34, 11.98], [-7.05, 12.34, 11.98], [-8.84, 14.13, 11.98], [-11.46, 9.68, 13.17], [-9.68, 11.45, 13.16], [-6.19, 11.49, 13.16], [-9.69, 14.98, 13.19], [-7.93, 13.21, 14.4], [-7.08, 10.58, 14.42], [-8.79, 10.61, 14.43], [-10.45, 14.07, 14.53], [-10.43, 12.32, 14.49], [-9.74, 11.24, 15.88], [-11.21, 9.77, 15.9], [-9.69, 14.98, 15.97], [-6.31, 11.58, 15.66], [-8.84, 12.18, 17.05], [-12.07, 8.81, 17.05], [-8.48, 13.82, 16.94], [-7.21, 12.5, 16.78], [-2.66, 7.95, 7.09], [-1.58, 5.58, 6.97], [-3.25, 5.4, 7.21], [-5.4, 8.53, 7.23], [-5.57, 6.87, 6.96], [-4.37, 6.23, 8.17], [-6.23, 4.37, 8.17], [-4.32, 9.61, 8.09], [-0.84, 6.13, 8.42], [-3.51, 7.04, 9.45], [-1.75, 8.8, 9.45], [-3.53, 8.82, 9.42], [-1.72, 7.01, 9.58], [-5.29, 5.29, 10.72], [-4.42, 7.96, 10.72], [-0.83, 7.99, 10.74], [-2.69, 6.13, 10.74], [-2.67, 9.71, 10.72], [-1.75, 8.84, 11.98], [-3.54, 7.05, 11.98], [-1.75, 7.05, 11.98], [-3.54, 8.84, 11.98], [-6.22, 4.42, 13.21], [-4.43, 6.23, 13.19], [-0.9, 6.2, 13.18], [-4.41, 9.71, 13.21], [-2.69, 8.0, 14.37], [-1.81, 5.38, 14.44], [-3.54, 5.34, 14.45], [-5.42, 8.85, 14.44], [-5.41, 7.14, 14.41], [-4.37, 6.37, 15.63], [-6.33, 4.42, 15.67], [-4.42, 9.68, 15.65], [-0.73, 6.04, 15.83], [-3.25, 7.28, 16.76], [-1.95, 8.66, 16.73], [-3.63, 8.92, 16.89], [-1.6, 7.05, 16.87], [-7.96, 7.95, 7.09], [-6.88, 5.58, 6.97], [-3.25, 10.69, 7.21], [-10.69, 8.53, 7.23], [-5.57, 12.16, 6.96], [-4.37, 11.53, 8.17], [-6.23, 9.67, 8.17], [-9.61, 9.61, 8.09], [-6.13, 6.13, 8.42], [-8.8, 7.04, 9.45], [-7.05, 8.8, 9.45], [-8.83, 8.82, 9.42], [-7.02, 7.01, 9.58], [-5.29, 10.58, 10.72], [-9.71, 7.96, 10.72], [-6.13, 7.99, 10.74], [-7.99, 6.13, 10.74], [-7.96, 9.71, 10.72], [-7.05, 8.84, 11.98], [-8.84, 7.05, 11.98], [-7.05, 7.05, 11.98], [-8.84, 8.84, 11.98], [-6.21, 9.73, 13.14], [-4.43, 11.5, 13.16], [-6.19, 6.19, 13.14], [-9.68, 9.68, 13.19], [-7.94, 7.93, 14.34], [-7.12, 5.41, 14.43], [-3.56, 10.69, 14.45], [-10.62, 8.8, 14.45], [-10.61, 7.08, 14.43], [-4.59, 11.4, 15.77], [-6.14, 9.84, 15.79], [-9.5, 9.51, 15.63], [-6.19, 6.21, 15.74], [-8.93, 6.89, 16.9], [-6.93, 8.86, 16.98], [-8.52, 8.48, 16.68], [-7.24, 7.19, 16.77], [2.63, 2.66, 7.09], [-12.17, 10.87, 6.97], [-13.84, 10.69, 7.21], [-0.1, 3.24, 7.23], [-0.28, 1.57, 6.96], [0.92, 0.94, 8.17], [4.36, 4.37, 8.17], [0.98, 4.31, 8.09], [-11.43, 11.43, 8.42], [-14.1, 12.34, 9.45], [-12.34, 14.1, 9.45], [1.76, 3.53, 9.42], [-12.31, 12.31, 9.58], [-10.58, 15.87, 10.72], [0.88, 2.67, 10.72], [-11.42, 13.28, 10.74], [-13.28, 11.42, 10.74], [2.63, 4.42, 10.72], [3.54, 3.54, 11.98], [1.75, 1.75, 11.98], [-12.34, 12.34, 11.98], [1.75, 3.54, 11.98], [-11.47, 14.95, 13.26], [-14.95, 11.47, 13.27], [-11.47, 11.47, 13.25], [0.9, 4.4, 13.21], [-13.21, 13.2, 14.33], [-12.31, 10.43, 14.49], [-14.08, 10.43, 14.53], [0.04, 3.53, 14.5], [0.01, 1.78, 14.52], [-14.88, 11.51, 15.76], [-11.53, 14.86, 15.79], [0.61, 4.68, 15.92], [-11.47, 11.48, 15.67], [1.91, 2.09, 16.69], [3.11, 3.38, 16.76], [1.43, 3.64, 17.0], [-12.32, 12.42, 16.68], [-2.66, 2.66, 7.09], [3.71, 5.58, 6.97], [2.04, 5.4, 7.21], [-0.1, 8.53, 7.23], [-0.28, 6.87, 6.96], [0.92, 6.23, 8.17], [-0.94, 4.37, 8.17], [-4.32, 4.31, 8.09], [-0.84, 0.84, 8.42], [1.78, 7.04, 9.45], [-1.75, 3.51, 9.45], [-3.53, 3.53, 9.42], [-1.72, 1.72, 9.58], [0.01, 5.29, 10.72], [0.88, 7.96, 10.72], [-0.83, 2.69, 10.74], [2.6, 6.13, 10.74], [-2.67, 4.42, 10.72], [-1.75, 3.54, 11.98], [1.75, 7.05, 11.98], [-1.75, 1.75, 11.98], [-3.54, 3.54, 11.98], [-0.9, 4.41, 13.22], [0.89, 6.2, 13.24], [-0.88, 0.88, 13.24], [-4.42, 4.42, 13.2], [-2.67, 2.67, 14.38], [3.52, 5.27, 14.54], [1.77, 5.25, 14.5], [-5.32, 3.55, 14.47], [-0.08, 7.12, 14.46], [0.99, 6.36, 15.66], [-1.07, 4.33, 15.64], [-4.57, 4.62, 15.79], [-0.78, 0.77, 15.92], [1.89, 7.38, 16.76], [-2.06, 3.35, 16.75], [-3.69, 3.77, 16.92], [-1.77, 1.74, 16.89], [3.06, 6.06, 27.6], [1.78, 7.43, 24.89], [-1.84, 3.13, 21.94], [-3.56, 2.79, 19.36], [0.41, 3.41, 27.6], [-0.87, 4.78, 24.89], [0.46, 5.91, 21.96], [-0.89, 5.11, 18.35], [-14.59, 10.47, 27.6], [0.01, 1.25, 24.89], [1.97, 2.56, 21.73], [0.08, 1.86, 18.69], [-8.41, 12.23, 27.6], [-9.69, 13.6, 24.89], [-13.86, 9.65, 22.04], [-10.69, 13.72, 18.47], [-11.94, 13.12, 27.6], [2.66, 3.9, 24.89], [4.12, 5.03, 21.95], [2.59, 5.24, 18.6], [-11.06, 9.59, 27.6], [-12.34, 10.96, 24.89], [-10.88, 11.83, 21.77], [-13.22, 10.76, 18.37], [-4.88, 11.35, 27.6], [-6.16, 12.72, 24.89], [-10.07, 8.51, 22.07], [-7.44, 13.01, 19.46], [-7.53, 8.7, 27.6], [-8.81, 10.07, 24.89], [-7.55, 10.87, 21.9], [-9.76, 10.03, 18.34], [-6.65, 5.17, 27.6], [-7.93, 6.54, 24.89], [-6.02, 7.82, 21.84], [-8.02, 7.49, 19.32], [-0.47, 6.94, 27.6], [-1.75, 8.31, 24.89], [-5.63, 4.38, 21.95], [-2.45, 8.43, 19.29], [-4.0, 7.82, 27.6], [-5.28, 9.19, 24.89], [-3.9, 10.35, 22.05], [-5.44, 10.61, 18.26], [-3.12, 4.29, 27.6], [-4.4, 5.66, 24.89], [-2.97, 6.4, 21.8], [-5.16, 5.94, 18.18]], "relaxed_positions_A": [[-7.96, 13.25, 7.09], [-6.88, 10.87, 6.97], [-8.54, 10.69, 7.21], [-10.69, 13.82, 7.23], [-10.87, 12.16, 6.96], [-9.67, 11.53, 8.17], [-11.52, 9.67, 8.17], [-9.61, 14.9, 8.09], [-6.13, 11.43, 8.42], [-8.8, 12.34, 9.45], [-12.34, 8.8, 9.45], [-8.83, 14.12, 9.42], [-7.02, 12.31, 9.58], [-10.58, 10.58, 10.72], [-9.71, 13.26, 10.72], [-11.42, 7.99, 10.74], [-7.99, 11.42, 10.74], [-13.26, 9.71, 10.72], [-12.34, 8.84, 11.98], [-8.84, 12.34, 11.98], [-7.05, 12.34, 11.98], [-8.84, 14.13, 11.98], [-11.48, 9.68, 13.2], [-9.68, 11.47, 13.19], [-6.2, 11.49, 13.18], [-9.68, 14.98, 13.21], [-7.93, 13.22, 14.41], [-7.09, 10.6, 14.44], [-8.79, 10.59, 14.45], [-10.49, 14.07, 14.51], [-10.49, 12.33, 14.5], [-9.73, 11.28, 15.86], [-11.23, 9.76, 15.88], [-9.7, 14.99, 15.94], [-6.3, 11.6, 15.67], [-8.85, 12.22, 17.05], [-12.1, 8.88, 17.07], [-8.49, 13.89, 16.92], [-7.2, 12.54, 16.8], [-2.66, 7.95, 7.09], [-1.58, 5.58, 6.97], [-3.25, 5.4, 7.21], [-5.4, 8.53, 7.23], [-5.57, 6.87, 6.96], [-4.37, 6.23, 8.17], [-6.23, 4.37, 8.17], [-4.32, 9.61, 8.09], [-0.84, 6.13, 8.42], [-3.51, 7.04, 9.45], [-1.75, 8.8, 9.45], [-3.53, 8.82, 9.42], [-1.72, 7.01, 9.58], [-5.29, 5.29, 10.72], [-4.42, 7.96, 10.72], [-0.83, 7.99, 10.74], [-2.69, 6.13, 10.74], [-2.67, 9.71, 10.72], [-1.75, 8.84, 11.98], [-3.54, 7.05, 11.98], [-1.75, 7.05, 11.98], [-3.54, 8.84, 11.98], [-6.21, 4.44, 13.2], [-4.44, 6.21, 13.17], [-0.92, 6.21, 13.2], [-4.41, 9.71, 13.2], [-2.69, 8.01, 14.36], [-1.82, 5.34, 14.46], [-3.54, 5.34, 14.45], [-5.37, 8.85, 14.45], [-5.37, 7.14, 14.43], [-4.35, 6.36, 15.64], [-6.34, 4.4, 15.66], [-4.41, 9.69, 15.69], [-0.73, 6.03, 15.84], [-3.24, 7.31, 16.76], [-1.97, 8.67, 16.71], [-3.63, 8.93, 16.97], [-1.6, 7.06, 16.88], [-7.96, 7.95, 7.09], [-6.88, 5.58, 6.97], [-3.25, 10.69, 7.21], [-10.69, 8.53, 7.23], [-5.57, 12.16, 6.96], [-4.37, 11.53, 8.17], [-6.23, 9.67, 8.17], [-9.61, 9.61, 8.09], [-6.13, 6.13, 8.42], [-8.8, 7.04, 9.45], [-7.05, 8.8, 9.45], [-8.83, 8.82, 9.42], [-7.02, 7.01, 9.58], [-5.29, 10.58, 10.72], [-9.71, 7.96, 10.72], [-6.13, 7.99, 10.74], [-7.99, 6.13, 10.74], [-7.96, 9.71, 10.72], [-7.05, 8.84, 11.98], [-8.84, 7.05, 11.98], [-7.05, 7.05, 11.98], [-8.84, 8.84, 11.98], [-6.21, 9.72, 13.18], [-4.42, 11.51, 13.18], [-6.2, 6.21, 13.16], [-9.69, 9.69, 13.18], [-7.94, 7.94, 14.38], [-7.13, 5.39, 14.43], [-3.55, 10.66, 14.45], [-10.57, 8.8, 14.45], [-10.6, 7.09, 14.44], [-4.56, 11.42, 15.79], [-6.13, 9.85, 15.8], [-9.51, 9.54, 15.68], [-6.18, 6.2, 15.75], [-8.92, 6.91, 16.98], [-6.93, 8.89, 16.99], [-8.53, 8.52, 16.78], [-7.22, 7.2, 16.82], [2.63, 2.66, 7.09], [-12.17, 10.87, 6.97], [-13.84, 10.69, 7.21], [-0.1, 3.24, 7.23], [-0.28, 1.57, 6.96], [0.92, 0.94, 8.17], [4.36, 4.37, 8.17], [0.98, 4.31, 8.09], [-11.43, 11.43, 8.42], [-14.1, 12.34, 9.45], [-12.34, 14.1, 9.45], [1.76, 3.53, 9.42], [-12.31, 12.31, 9.58], [-10.58, 15.87, 10.72], [0.88, 2.67, 10.72], [-11.42, 13.28, 10.74], [-13.28, 11.42, 10.74], [2.63, 4.42, 10.72], [3.54, 3.54, 11.98], [1.75, 1.75, 11.98], [-12.34, 12.34, 11.98], [1.75, 3.54, 11.98], [-11.47, 14.98, 13.24], [-14.98, 11.47, 13.25], [-11.48, 11.48, 13.24], [0.91, 4.38, 13.24], [-13.21, 13.19, 14.38], [-12.33, 10.49, 14.5], [-14.08, 10.48, 14.54], [0.01, 3.52, 14.51], [0.0, 1.78, 14.52], [-14.89, 11.52, 15.78], [-11.53, 14.85, 15.77], [0.62, 4.66, 15.91], [-11.48, 11.48, 15.73], [1.9, 2.07, 16.77], [3.13, 3.38, 16.8], [1.46, 3.67, 16.99], [-12.32, 12.37, 16.84], [-2.66, 2.66, 7.09], [3.71, 5.58, 6.97], [2.04, 5.4, 7.21], [-0.1, 8.53, 7.23], [-0.28, 6.87, 6.96], [0.92, 6.23, 8.17], [-0.94, 4.37, 8.17], [-4.32, 4.31, 8.09], [-0.84, 0.84, 8.42], [1.78, 7.04, 9.45], [-1.75, 3.51, 9.45], [-3.53, 3.53, 9.42], [-1.72, 1.72, 9.58], [0.01, 5.29, 10.72], [0.88, 7.96, 10.72], [-0.83, 2.69, 10.74], [2.6, 6.13, 10.74], [-2.67, 4.42, 10.72], [-1.75, 3.54, 11.98], [1.75, 7.05, 11.98], [-1.75, 1.75, 11.98], [-3.54, 3.54, 11.98], [-0.89, 4.43, 13.19], [0.88, 6.19, 13.23], [-0.9, 0.89, 13.26], [-4.4, 4.41, 13.22], [-2.67, 2.67, 14.41], [3.51, 5.27, 14.54], [1.78, 5.25, 14.5], [-5.32, 3.56, 14.47], [-0.08, 7.12, 14.45], [0.98, 6.36, 15.64], [-1.08, 4.32, 15.69], [-4.57, 4.61, 15.81], [-0.78, 0.75, 15.94], [1.87, 7.35, 16.79], [-2.05, 3.3, 16.87], [-3.71, 3.74, 16.95], [-1.82, 1.65, 16.99], [2.7, 6.62, 27.66], [1.42, 7.99, 24.95], [-1.82, 3.4, 22.07], [-3.55, 2.84, 19.33], [0.05, 3.97, 27.66], [-1.23, 5.34, 24.95], [0.66, 6.08, 21.9], [-0.86, 5.18, 18.38], [-14.95, 11.03, 27.66], [-0.35, 1.81, 24.95], [1.72, 2.67, 21.98], [0.01, 2.07, 18.73], [-8.77, 12.8, 27.66], [-10.05, 14.17, 24.95], [-13.53, 9.66, 22.08], [-10.64, 13.8, 18.4], [-12.3, 13.68, 27.66], [2.3, 4.46, 24.95], [4.38, 5.29, 21.89], [2.62, 5.02, 18.83], [-11.42, 10.15, 27.66], [-12.7, 11.52, 24.95], [-10.83, 12.21, 21.8], [-13.36, 10.77, 18.55], [-5.24, 11.92, 27.66], [-6.52, 13.28, 24.95], [-10.05, 8.7, 22.04], [-7.48, 12.96, 19.37], [-7.89, 9.27, 27.66], [-9.17, 10.64, 24.95], [-7.4, 11.13, 22.08], [-9.96, 10.13, 18.3], [-7.01, 5.74, 27.66], [-8.29, 7.11, 24.95], [-6.17, 7.91, 22.07], [-7.97, 7.62, 19.34], [-0.83, 7.5, 27.66], [-2.11, 8.87, 24.95], [-5.55, 4.43, 21.95], [-2.32, 8.48, 19.22], [-4.36, 8.39, 27.66], [-5.64, 9.76, 24.95], [-3.79, 10.53, 22.02], [-5.33, 10.55, 18.25], [-3.48, 4.86, 27.66], [-4.76, 6.23, 24.95], [-2.85, 6.77, 22.03], [-5.0, 6.07, 18.21]], "largest_force_eV_per_A": 0.066}, "notes_on_the_results": {"warnings": ["The joined cell has rearranged, moving an atom of Nd in Nd by 1.4 Å, and another search could end elsewhere."]}, "run_times": ["structure search with the learned potential PET-MAD and D3 (243 atoms): 1,128 s on 16 vCPUs (AMD EPYC).", "r²SCAN+rVV10 relaxation of a slab in our DFT code, 2 runs (195 to 243 atoms): 146 to 2,310 s each on 16 vCPUs (Intel Xeon).", "r²SCAN+rVV10 single point of a slab in our DFT code, 2 runs (195 to 243 atoms): 162 to 517 s each on 16 vCPUs (Intel Xeon).", "r²SCAN+rVV10 relaxation of a slab in our DFT code (48 atoms): 829 s on 16 vCPUs (Intel Xeon).", "r²SCAN+rVV10 single point of a slab in our DFT code (48 atoms): 314 s on 16 vCPUs (Intel Xeon)."]}